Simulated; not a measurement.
{"formula": "TiNb3In", "space_group": "C2/m", "property": "orbital make-up of the electronic states", "method": {"name": "r²SCAN, with Löwdin's projections of the states", "program": "our DFT code", "known_error": "In our tests on 61 crystals, our DFT code and VASP agreed within 0.05 eV on a centre and 1 point on a share nine times in ten, but another choice of orbitals often changes a share by 10 to 60% of itself, and typically moves a centre by 0.1 eV, or by 0.3 for an early metal's d and 0.7 for a metal's p."}, "notes": ["Our DFT code projects the states on free atoms' orbitals, made orthogonal by Löwdin's method, and our own script averages over energy, so counts and shares are approximate.", "A shell's centre is the mean energy of the middle 80% of its filled states, over all its element's atoms, and its marks are the means around their 10% and 90% points. Its count includes its share of the bonds, so a formally empty shell has one too.", "Energies are from the Fermi level, and states are counted down to −17 eV. A shell may have gaps between its marks, so its centre is a mean and needn't be a level. Weight in a distant band can pull a mark far out, and the centre too.", "Densities of states are of both spins, and are converged to about 5%, except beside narrow peaks and in dips. Those at the Fermi level are averaged over about 0.1 eV, so beside a steep edge they take in its tail.", "The rest of the states lies in shells that aren't named, such as most elements' outer s, or in no orbital, as between the atoms. Most metals' empty p shells aren't projected on, so their neighbours' counts and shares take in part of that weight.", "These states are calculated without spin–orbit coupling, which would split In 5p."], "values": {"filled_shells": {"Ti 3d": {"electrons_per_atom": 2.8, "centre_eV": -1.31, "lower_mark_eV": -2.9, "upper_mark_eV": -0.3}, "Nb 4d": {"electrons_per_atom": 4.3, "centre_eV": -1.71, "lower_mark_eV": -3.4, "upper_mark_eV": -0.4}, "In 5s": {"electrons_per_atom": 1.0, "centre_eV": -6.45, "lower_mark_eV": -8.2, "upper_mark_eV": -2.4}, "In 5p": {"electrons_per_atom": 2.3, "centre_eV": -2.91, "lower_mark_eV": -6.0, "upper_mark_eV": -0.7}}, "states_at_the_fermi_level_per_eV_per_atom": 0.81, "mean_states_per_eV_per_atom_in_ranges_from_the_fermi_level": {"−1.5 to 0 eV": 1.19, "−0.3 to 0 eV": 0.98, "0 to 0.3 eV": 0.84, "0 to 1.5 eV": 0.75}, "shares_at_the_fermi_level_percent": {"Nb 4d": 64, "Ti 3d": 21, "In 5p": 6, "In 5s": 1, "the rest": 9}, "states_at_the_fermi_level_per_eV_per_atom_of_its_element": {"Ti 3d": 0.84, "Nb 4d": 0.86, "In 5s": 0.032, "In 5p": 0.22}}, "structure": {"cell": {"a": 14.151, "b": 4.764, "c": 5.781, "beta": 108.43}, "sites": [["Ti", "4i", 0.2114, 0, 0.3147], ["Nb", "4i", 0.2107, 0, 0.8094], ["Nb", "4i", 0.395, 0, 0.1126], ["Nb", "4i", 0.3986, 0, 0.6161], ["In", "2a", 0, 0, 0], ["In", "2c", 0, 0, 0.5]], "relaxed_in": "r²SCAN", "starting_structure": "a calculated one from the Alexandria database"}, "ground_state": {"method": "r²SCAN", "program": "our DFT code", "energy_above_hull_meV_per_atom": 85, "magnetic_order": "none"}, "notes_on_the_results": {"notes": ["Within 1.5 eV of the Fermi level the density of states, per eV and atom and averaged over about 0.1 eV, is highest (1.48) at the lower end of that range. Within 1.5 eV of the Fermi level it is lowest (0.59) at +1.25 eV."]}, "run_times": {"this_property": ["Our DFT code, r²SCAN single point with density of states (10 atoms, 448 k-points, 2,700-point k-mesh for the density of states): 72 s on 16 vCPUs (Intel Xeon)."]}}